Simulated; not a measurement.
{"formula": "C16H15N3O5", "space_group": "P-1", "property": "relaxed structure and formation energy", "method": {"name": "r²SCAN+rVV10", "program": "dft", "known_error": "On molecular and organic crystals with hydrogen in our tests, none with a Hubbard U, it put 14 formation energies 0.1 eV per atom below their measured enthalpies, and made volumes 5% too small, on average. Its competing phases and elements may have used any of our builds. Put on one zero, their energies agreed within 0.13 meV per atom in nine of ten, but about one magnetic run in fifty ended in another state."}, "notes": ["The hull is built from a list of measured and predicted phases of these elements, in the same method. Most of those were relaxed by a learned potential and then loosely by DFT, which in a few left the potential's cell as it was.", "The formation energy leaves out zero-point energy, which matters with so much hydrogen, and in our tests those of compounds rich in N–H bonds lay 0.06 to 0.19 eV per atom below their measured enthalpies.", "The cohesive energy is relative to free atoms, and not to free molecules.", "An organic compound can lie far above the hull and still keep, since its bonds change only over high barriers.", "The groups are judged by their atoms' distances, and leave out bonds to metals.", "A label such as C1 counts that element's sites, in the structure's order.", "The formation energy is relative to graphite, H₂ molecules, O₂ molecules and N₂ molecules.", "Our list of phases has no other structure of this formula, so none was compared."], "caution": "Some of these results are doubtful; see the notes after them.", "values": {"formation_energy_eV_per_atom": -0.174, "energy_above_hull_meV_per_atom": 320, "cohesive_energy_eV_per_atom": 4.97, "band_gap_eV": 1.69, "gap_is_direct": false, "least_direct_gap_eV": 1.77, "density_g_per_cm3": 1.49, "volume_Å3_per_atom": 9.38, "magnetic_order": "none", "covalent_groups_of_non_metals_per_formula_unit": {"C16H15N3O5": 1}, "dimensions_of_bonding": 0, "is_polar": false, "nearest_neighbours_Å": {"H–N": 1.02, "C–H": 1.08, "C–N": 1.17, "C–O": 1.22, "O–N": 1.23, "C–C": 1.35}, "neighbours": {"C1, C6 and C9": "3 C at 1.35 to 1.53 Å", "C2": "1 N at 1.32 Å, 1 O at 1.36 Å and 1 C at 1.38 Å", "C3": "2 O at 1.22 and 1.33 Å and 1 C at 1.47 Å", "C4": "1 H at 1.09 Å and 3 C (1 at 1.51, 1 at 1.52 and 1 at 1.53 Å)", "C5": "2 C at 1.35 and 1.48 Å and 1 O at 1.37 Å", "C7, C8, C10 and C12": "1 H at 1.08 Å and 2 C at 1.39 to 1.40 Å (C–C–C 118 to 121°)", "C11": "2 C at 1.39 Å and 1 N at 1.46 Å", "C13 and C16": "3 H at 1.09 Å and 1 C at 1.48 to 1.51 Å", "C14": "2 H at 1.09 Å (109° apart), 1 O at 1.46 Å and 1 C at 1.51 Å (O–C–C 111°)", "C15": "1 N at 1.17 Å and 1 C at 1.39 Å (N–C–C 179°)", "H1": "1 N at 1.02 Å, facing 1 O at 1.78 Å (N–H···O 162°)", "H2, H3, H4, H5, H7, H8, H9, H10, H11, H12, H13, H14 and H15": "1 C at 1.08 to 1.09 Å", "H6": "1 N at 1.02 Å, facing 1 N at 1.94 Å (N–H···N 160°)", "O1": "1 C at 1.22 Å", "O2 and O5": "2 C at 1.33 to 1.46 Å (116 to 121° apart)", "O3 and O4": "1 N at 1.23 Å", "N1": "2 H at 1.02 Å (117° apart) and 1 C at 1.32 Å", "N2": "2 O at 1.23 Å (124° apart) and 1 C at 1.46 Å", "N3": "1 C at 1.17 Å"}, "lowest_mixture_of_other_formulas": [{"formula": "(NH4)2CO3·H2O", "space_group": "Pnma", "share_of_atoms": 0.436, "formation_energy_eV_per_atom": -0.855, "structure_is_from": "OQMD"}, {"formula": "C", "share_of_atoms": 0.385}, {"formula": "NH3·H2O", "space_group": "Pbca", "share_of_atoms": 0.179, "formation_energy_eV_per_atom": -0.675}], "energy_above_that_mixture_meV_per_atom": 320}, "structure": {"cell": {"a": 8.145, "b": 8.351, "c": 11.735, "alpha": 81.17, "beta": 71.32, "gamma": 76.14}, "sites": [["C", "2i", 0.0767, 0.4978, 0.3288], ["C", "2i", 0.0897, 0.1788, 0.6198], ["C", "2i", 0.1542, 0.3207, 0.3228], ["C", "2i", 0.1219, 0.4585, 0.6505], ["C", "2i", 0.1705, 0.6144, 0.3205], ["C", "2i", 0.1639, 0.4601, 0.7684], ["C", "2i", 0.1776, 0.3164, 0.8461], ["C", "2i", 0.1836, 0.6057, 0.8019], ["C", "2i", 0.1949, 0.2934, 0.598], ["C", "2i", 0.2135, 0.316, 0.9543], ["C", "2i", 0.2167, 0.6028, 0.9113], ["C", "2i", 0.2352, 0.4598, 0.988], ["C", "2i", 0.363, 0.5975, 0.3001], ["C", "2i", 0.4086, 0.105, 0.2751], ["C", "2i", 0.3755, 0.2462, 0.5419], ["C", "2i", 0.4078, 0.0311, 0.1661], ["H", "2i", 0.0452, 0.9532, 0.6116], ["H", "2i", 0.1618, 0.2018, 0.8222], ["H", "2i", 0.1724, 0.72, 0.7448], ["H", "2i", 0.1792, 0.5549, 0.5867], ["H", "2i", 0.2234, 0.2023, 1.0123], ["H", "2i", 0.2676, 0.9629, 0.5673], ["H", "2i", 0.2628, 0.4633, 0.0717], ["H", "2i", 0.2735, 0.0295, 0.1677], ["H", "2i", 0.3373, 0.0439, 0.3588], ["H", "2i", 0.3835, 0.6974, 0.3404], ["H", "2i", 0.421, 0.4787, 0.338], ["H", "2i", 0.431, 0.6074, 0.2031], ["H", "2i", 0.4731, 0.0979, 0.0828], ["H", "2i", 0.4807, 0.9031, 0.1659], ["H", "2i", 0.5423, 0.1011, 0.2769], ["O", "2i", 0.0621, 0.2167, 0.3603], ["O", "2i", 0.0886, 0.7775, 0.3325], ["O", "2i", 0.1848, 0.8875, 0.8909], ["O", "2i", 0.2719, 0.7517, 0.0408], ["O", "2i", 0.3289, 0.2813, 0.2723], ["N", "2i", 0.1389, 0.0207, 0.599], ["N", "2i", 0.226, 0.7582, 0.95], ["N", "2i", 0.4734, 0.7913, 0.5065]], "relaxed_in": "r²SCAN+rVV10", "before_relaxation": {"source": "a measured one from the Crystallography Open Database", "space_group": "P-1", "cell": {"a": 8.455, "b": 8.475, "c": 12.073, "alpha": 83.05, "beta": 71.33, "gamma": 76.35}, "sites": [["C", "2i", 0.0593, 0.4984, 0.3295], ["C", "2i", 0.0988, 0.1821, 0.6181], ["C", "2i", 0.1298, 0.322, 0.3253], ["C", "2i", 0.132, 0.455, 0.6529], ["C", "2i", 0.1506, 0.6095, 0.3228], ["C", "2i", 0.1699, 0.4597, 0.7678], ["C", "2i", 0.1812, 0.3224, 0.8425], ["C", "2i", 0.1902, 0.6026, 0.8009], ["C", "2i", 0.2002, 0.2906, 0.6005], ["C", "2i", 0.2131, 0.3278, 0.9478], ["C", "2i", 0.2194, 0.6041, 0.9068], ["C", "2i", 0.2329, 0.469, 0.9805], ["C", "2i", 0.3363, 0.5919, 0.3053], ["C", "2i", 0.3753, 0.1055, 0.2754], ["C", "2i", 0.3771, 0.2416, 0.5442], ["C", "2i", 0.3806, 0.0343, 0.1685], ["H", "2i", 0.0674, 0.9684, 0.6092], ["H", "2i", 0.1673, 0.2255, 0.8218], ["H", "2i", 0.1841, 0.6964, 0.7525], ["H", "2i", 0.1862, 0.5346, 0.5968], ["H", "2i", 0.221, 0.2343, 0.9965], ["H", "2i", 0.2498, 0.982, 0.5632], ["H", "2i", 0.2548, 0.4731, 0.0507], ["H", "2i", 0.2664, 0.0368, 0.1689], ["H", "2i", 0.3094, 0.0507, 0.3437], ["H", "2i", 0.3524, 0.6695, 0.3503], ["H", "2i", 0.3825, 0.4839, 0.3304], ["H", "2i", 0.3938, 0.6109, 0.2238], ["H", "2i", 0.4356, 0.0959, 0.101], ["H", "2i", 0.4434, 0.9238, 0.166], ["H", "2i", 0.4902, 0.0904, 0.2803], ["O", "2i", 0.0411, 0.2244, 0.3656], ["O", "2i", 0.0732, 0.7731, 0.334], ["O", "2i", 0.2001, 0.882, 0.8855], ["O", "2i", 0.2751, 0.7557, 0.0301], ["O", "2i", 0.2974, 0.2797, 0.274], ["N", "2i", 0.144, 0.0258, 0.594], ["N", "2i", 0.2329, 0.7585, 0.943], ["N", "2i", 0.4796, 0.7963, 0.5016]]}}, "measured": ["Measured at 298 K: a = 8.455 Å, b = 8.475 Å, c = 12.073 Å, α = 83.05°, β = 71.33° and γ = 76.35° (Acta Crystallographica C, 2001; COD 2011944). The relaxed volume is 8.0% smaller. In the measured cell, the relaxed fractional coordinates put every atom but H within 0.28 Å of its measured place, and every H within 0.46 Å. A measured place of H is often rough, above all where it was found with X-rays, which hardly see H and put it too near the atom that it is bonded to."], "notes_on_the_results": {"notes": ["DFT reaches this structure both by itself and after a learned potential has taken the relaxation's first steps. No distortion of lower symmetry was looked for, except any that an order of spins or orbitals brings, so the crystal may be unstable against one.", "Its volume ends 8% smaller than in the measured structure from which it began. The calculation leaves out thermal and zero-point expansion.", "The strongest bonds, judged by their lengths, form separate C₁₆H₁₅O₅N₃ groups, and the shortest contact between those is H–O at 1.78 Å. Between atoms other than H it is O–N at 2.76 Å.", "No moments survive from a start with parallel spins.", "The band gap is indirect, from the zone-boundary point k = (0.5, 0, 0.5) to a point near k = (0.2, 0.33, −0.13). The least direct gap lies at the zone-boundary point k = (0, 0.5, 0.5). Here k is in the reciprocal axes of the conventional cell.", "In our tests on crystals of molecules, so narrow a gap in r²SCAN+rVV10 was typically 25 to 40% narrower than HSE06's, which may itself be too narrow."]}, "run_times": {"relaxation_and_ground_state": ["The learned potential PET-MAD, first guess at the structure, which DFT may not use (78 atoms): 44 s on 4 vCPUs (Intel Xeon).", "r²SCAN+rVV10 single point, 2 runs (78 atoms, 18 k-points, spin-polarised): 12 to 38 s each on 16 vCPUs.", "r²SCAN+rVV10 relaxation, 5 runs (78 atoms): from 24 s (18 k-points, 2 steps) to 88 s (18 k-points, 13 steps) on 16 vCPUs, summing to 4.1 min.", "r²SCAN+rVV10 single point with band energies, 2 runs (78 atoms, 18 k-points): 56 s (bands at 60 k-points) and 59 s (bands at 70 k-points) on 16 vCPUs (Intel Xeon).", "Together these used 1.9 vCPU-hours."]}}